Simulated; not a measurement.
{"step": "SiHCl3* → SiCl3* + H*", "covered_by": "CO*, 12 in the cell, or 9.6 a nm²", "face": "tetragonal WSi₂(112)", "about": "Part of a network of reactions for the thermal atomic layer deposition of WSi2 on itself. The slab was cut from the crystal at rev-vdW-DF2's lattice (a = 3.226, c = 7.858 Å), and is 8.4 Å thick, with its lowest 57% of atoms held and Si outermost. In rev-vdW-DF2 it had the lowest surface energy of 19 endings of 9 low-index faces that aren't polar, each in its smallest cell, at chemical potentials midway between those of the film's equilibria with its two neighbouring solids. In rev-vdW-DF2's tests of this slab with Cl, CO and an adatom, a finer k-mesh than the energies' moved an energy of adsorption by up to 0.005 eV (0.3%), a wider cell (where the site was the same) by 0.04 eV (2.4%), and more held layers by 0.09 eV (5.5%), where the percentages are of those energies' mean size. Its outer atoms shift off their symmetric places, in patterns that lie within 0.02 eV a cell of one another. The film is taken to be this form of the crystal, though it may grow in another, or be amorphous.", "method": "Plane-wave PAW DFT in our DFT code. rev-vdW-DF2 made the structures and vibrations, from starts that learned potentials proposed, and r²SCAN+rVV10, optB88-vdW and RPBE are single points on those structures. optB88-vdW is close kin to rev-vdW-DF2, so their agreement shows little. RPBE has no dispersion, so it binds large fragments too weakly, to the slab and to each other. A star marks what is adsorbed. Energies are electronic, with no zero-point energy unless they say so. PET-MAD ran with D3 dispersion. The slab is W24Si60, with its lowest 48 atoms held, in a cell of 1.24 nm² by 27.5 Å, with a dipole correction. Its k-mesh is 2×2 shifted for structures and 3×3 for energies, which are extrapolated from a Gaussian smearing of 0.2 eV. Each energy had a search for lower electronic states. rev-vdW-DF2's also tested for a magnet, and the other methods have spin only where it found one. In a bond or a structure the slab's atoms are marked (s) and the layer's (l), and z is from the slab's highest atom under the layer alone. Atoms count as bonded within 1.22 times the sum of their covalent radii plus 0.1 Å, and hollows of different stacking aren't told apart. Wavenumbers are with the slab held still, so by the reduced mass the stretch of a bond to one of its atoms is too low, by up to about half where that atom is much the lighter. The layer is held still too, so the stretch of a heavy atom's bond to one of its light atoms can be several times too low. The layer's copies are spectators, and whatever the equation names is added to them. Every structure has that same count, which stay whole on the slab but are arranged anew, and its energy is taken against the layer alone, as its own search arranged it, which needn't be the lowest way. What is added can squeeze the spectators into the rest of a small cell, which can cost more than on a wide face at this coverage. Only a metal atom that is added, bare or in a complex, may bond to spectators, and not if one of its ligands is their like. Any other bond to one counts as another species, and so as another step. Whether such a layer would form, or last at a process's temperature, isn't tested here. Each reactant and product is at its lowest found, in a cell of its own with the whole layer. But SiHCl3* was sought by landing the free molecule, so a lower form may lie behind a barrier. A path may pass through such a form, and the values still count from the given one.", "the_layer_alone_in_rev-vdW-DF2": {"copies_by_their_bonds": {"C to 2 Si": 5, "C to 1 W": 3, "C to 1 Si and 1 W": 3, "C to 1 Si": 1}, "it_rebuilds_the_face": "It moves atoms of the slab by up to about 1.7 Å."}, "search": "The learned potential PET-MAD began 18 scans and 40 guesses with the bonds half made, tried tops in 112 further arrangements of the spectators, and refined the lowest. Another search began from a low pose of SiHCl3* that DFT had relaxed. DFT tried only the lowest few paths, and a lower one may exist. Moves between sites, of the spectators too, are taken to be faster than the step.", "known_errors": ["Against 15 barriers of small molecules on Ru, Rh, Ir and NiAl, derived from measurements (three are those of functionals that match molecular beams, one of them RPBE), the mean absolute error was 0.41 eV (46% of the mean size) in rev-vdW-DF2, 0.50 (55%) in r²SCAN+rVV10, 0.35 (39%) in optB88-vdW and 0.16 (18%) in RPBE. On average rev-vdW-DF2 put the 7 from the gas 0.56 eV (77%) too low, the 5 splittings on the surface 0.29 eV (31%) too low and the 3 recombinations 0.28 eV (22%) too high. In rev-vdW-DF2, 29 differences between them of over 0.2 eV (0.87 on average) were 58% off, and 86% had the right sign. So rev-vdW-DF2 missed our pass mark (0.2 eV and 25%, with differences under 50% off and 85% right in sign). RPBE met it. Trends between faces are barely tested. No measured case had a halogen, a precursor or a large ligand, or was on Mo or a silicide.", "That check is of clean faces. Among spectators only two values were checked, water's binding among O on Ru and CO's barrier to burning among O on Rh (with 0.44 of a layer, against the measured 0.5), and the mean absolute error was 0.18 eV (20% of the mean size) in rev-vdW-DF2, 0.33 (37%) in r²SCAN+rVV10, 0.18 (21%) in optB88-vdW and 0.27 (30%) in RPBE. These are too few for a pass.", "A lower arrangement may exist. A fragment that is no step's reactant has seldom had such a start.", "Of 161 random states and tops on covered faces, a search twice as long from another seed found one lower by over 0.1 eV for 29 (18%), by 1.12 eV at most, and only a higher one for 25. It found one for 1 of the 2 that had none.", "In 14 random cases with no spin in the narrower cells, VASP's r²SCAN+rVV10 gave the saddles' heights over their two ends within 0.008 eV of this program's on average (1.0% of their mean size), and 0.04 eV at worst."], "outcome": "The top is a saddle that was converged on DFT's forces, with a negative curvature along its mode. DFT relaxations from its two sides gave the structures before and after it. Those could stop at 0.05 eV/Å, so either may be a shelf and no true minimum. The saddle's mode hardly changes the reacting Si–H distance, so it's mainly another motion, such as a turn, a slide or an approach to the slab.", "top_above_the_reactants_eV": {"covered": {"r²SCAN+rVV10": 1.68, "optB88-vdW": 1.69, "RPBE": 1.66}, "clean": {"rev-vdW-DF2": 0.46, "r²SCAN+rVV10": 0.52, "optB88-vdW": 0.51, "RPBE": 0.64}}, "top_above_the_free_molecule_eV": {"covered": {"r²SCAN+rVV10": 1.2, "RPBE": 2.06, "signs": "agree"}, "clean": {"rev-vdW-DF2": 0.06, "r²SCAN+rVV10": 0.11, "optB88-vdW": 0.01, "RPBE": 0.86}}, "rise_of_the_top_from_the_clean_face_eV": {"r²SCAN+rVV10": 1.09, "optB88-vdW": 1.07, "RPBE": 1.2, "signs": "agree"}, "rates": {"about": "By transition-state theory, at kT/h over the highest in free energy of the top and the two sides, with no tunnelling, diffusion or count of equivalent paths. Where two fragments meet, a constant is per site, and is to be multiplied by both coverages. The adsorbate's atoms vibrate harmonically on a rigid slab, with imaginary modes and those under 50 cm⁻¹ raised to that, which understates the entropy of what is loosely bound. They leave out the layer's own vibrations and the entropy of its arrangements. The products apart have no energy here, so no rise to them is counted.", "°C": [200, 300, 400], "forward": {"rev-vdW-DF2_zero_point_change_to_the_top_eV": -0.04, "rev-vdW-DF2_prefactor_over_the_top_at_300_°C_per_s": "1.1e+12", "log10_rate_constant_per_s": {"rev-vdW-DF2": [-4.2, -1.3, 0.7], "r²SCAN+rVV10": [-5.4, -2.4, -0.2], "optB88-vdW": [-5.6, -2.5, -0.3], "RPBE": [-5.2, -2.2, 0.0], "range": [1.4, 1.2, 1.0], "range_without_RPBE": [1.4, 1.2, 1.0]}}, "from_the_gas": {"about": "Of an ideal gas that is trapped at every collision, and then either leaves or takes this step, on 15 sites a nm². It assumes a free way to where the path begins, which may be a ready hole in the layer, so the real chance may be orders of magnitude lower.", "collisions_per_site_and_s_at_10_Pa": [6900.0, 6300.0, 5800.0], "log10_chance_per_collision_if_the_way_in_is_free": {"rev-vdW-DF2": [-16.4, -14.1, -12.5], "r²SCAN+rVV10": [-17.0, -14.6, -12.9], "optB88-vdW": [-15.8, -13.6, -12.0], "RPBE": [-26.2, -22.2, -19.4], "range": [10.4, 8.6, 7.4], "range_without_RPBE": [1.2, 1.0, 0.9]}}}, "in_rev-vdW-DF2": {"apart": {"SiHCl3*": "no bond to the slab", "H*": "H to 1 Si"}, "along_the_path": {"before": {"eV_against_the_top_on_the_structures_mesh": -1.28, "parting_Si2–H3_Å": 1.48, "bonded": "it lies clear of the slab"}, "top": {"eV_against_the_top_on_the_structures_mesh": 0.0, "parting_Si2–H3_Å": 2.68, "bonded": "H to 1 Si"}, "after": {"eV_against_the_top_on_the_structures_mesh": -0.91, "parting_Si2–H3_Å": 3.06, "bonded": "Si to 1 Si; H to 1 Si"}}, "at_the_top": {"bonds_to_the_slab_Å": {"H3–Si(s)": [1.51]}, "own_bonds_Å": {"Cl1–Si2": 2.07, "Si2–Cl4": 2.07, "Si2–Cl5": 2.06}, "bader_charge_e": -0.58, "bader_charges_e": {"Cl1": -0.68, "Si2": 2.07, "H3": -0.62, "Cl4": -0.67, "Cl5": -0.67}, "work_function_eV": {"the_layer_alone": 6.08, "with_it": 6.09}, "moment_of_the_cell_μB": 0.8, "wavenumbers_cm-1": "17 26 42 57 73 87 160 165 211 397 528 537 604 672 2013", "to_the_nearest_spectators_Å": ["Cl4–O(l) 3.01", "Cl5–O(l) 3.14", "Si2–O(l) 3.31"], "structure_Å": "Cl1 0.00 0.00 3.46; Si2 1.45 -1.43 3.06; H3 -0.21 -1.78 0.98; Cl4 0.73 -3.20 3.83; Cl5 3.14 -0.94 4.13; Si(s) 0.21 -1.26 -0.37; O(l) 1.53 -4.41 1.19; O(l) 4.33 0.35 1.52; O(l) 1.29 0.95 0.76"}}, "notes": ["The top's structure and vibrations were found without spin. Its single point has spin, which lowers it by 0.04 eV in rev-vdW-DF2.", "In RPBE the reactant lies above the free molecule at this structure, so barriers and rates from that state mean little there."], "doubts": ["Some of these results are doubtful; see the notes after them."], "notes_on_the_results": {"doubts": ["SiHCl3*, with the layer, moves an atom of the slab by about 1.54 Å, so it doesn't simply lie on the face as that was cut.", "H*, with the layer, moves an atom of the slab by about 1.58 Å, so it doesn't simply lie on the face as that was cut.", "On a rigid slab the saddle has no imaginary mode, so its lowest one is left out of the rates.", "The top has a force of 0.38 eV/Å in the run that gave its energy.", "The top, with the layer, moves an atom of the slab by about 1.64 Å, so it doesn't simply lie on the face as that was cut.", "The layer itself may not last. In rev-vdW-DF2 a structure of it in which one of the slab's atoms left its site lay 1.03 eV lower, and was set aside."]}, "run_times": ["a search for a fragment's layers with the learned potential PET-MAD (140 atoms): 8,206 s on 16 vCPUs (AMD EPYC).", "anneals by molecular dynamics, and relaxations with a learned potential, and not DFT (108 atoms): 87 s on one shared H100.", "relaxations with a learned potential, and not DFT (108 atoms): 2 s on one shared H100.", "rev-vdW-DF2 relaxation of a slab in our DFT code, 5 runs (108 atoms): 245 to 443 s each on 16 vCPUs (AMD EPYC, Intel Xeon).", "rev-vdW-DF2 single point on a slab in our DFT code, with a search for lower electronic states, 6 runs (108 to 113 atoms): 23 to 719 s each on 16 vCPUs (AMD EPYC, Intel Xeon).", "a search for a fragment's poses with the learned potential PET-MAD (89 atoms): 519 s on 16 vCPUs (AMD EPYC).", "a search for a step's saddles with the learned potential PET-MAD, 3 runs (89 to 113 atoms): 657 to 2,910 s each on 16 vCPUs (AMD EPYC, Intel Xeon).", "a search for a fragment's poses among spectators with the learned potential PET-MAD (113 atoms): 1,638 s on 16 vCPUs (Intel Xeon).", "rev-vdW-DF2 search for a saddle and its ends in our DFT code, with the learned potential PET-MAD choosing the steps, 3 runs (113 atoms): 815 to 5,905 s each on 16 vCPUs (AMD EPYC, Intel Xeon).", "r²SCAN+rVV10 single point on a slab in our DFT code, with a search for lower electronic states, 2 runs (108 atoms): 241 to 888 s each on 16 vCPUs (Intel Xeon).", "optB88-vdW single point on a slab in our DFT code, with a search for lower electronic states, 2 runs (108 atoms): 69 to 83 s each on 16 vCPUs (Intel Xeon).", "RPBE single point on a slab in our DFT code, with a search for lower electronic states, 2 runs (108 atoms): 48 to 63 s each on 16 vCPUs (AMD EPYC, Intel Xeon).", "rev-vdW-DF2 relaxation of a held top in our DFT code, with the learned potential PET-MAD choosing the steps (113 atoms): 187 s on 16 vCPUs (AMD EPYC).", "r²SCAN+rVV10 single point on a slab in our DFT code, with a search for lower electronic states (113 atoms): 435 s on 32 vCPUs (Intel Xeon).", "optB88-vdW single point on a slab in our DFT code, with a search for lower electronic states (113 atoms): 205 s on 32 vCPUs (Intel Xeon).", "RPBE single point on a slab in our DFT code, with a search for lower electronic states (113 atoms): 190 s on 32 vCPUs (Intel Xeon).", "rev-vdW-DF2 force constants of an adsorbate by finite differences in our DFT code (113 atoms): 655 s on 16 vCPUs (Intel Xeon)."]}